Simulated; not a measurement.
{"formula": "GdVO4", "space_group": "I4_1/a", "property": "surface energy and band edges", "of": {"face": "(0 0 1)", "termination": "2 O, with GdV at 0.91 Å beneath it as cut"}, "method": {"name": "r²SCAN on a slab, with HSE06 for the band edges that are marked so", "program": "dft", "known_error": "Magnets with a gap are untested, and on ten faces of other crystals ionisation energies were on average 0.8 eV too low in r²SCAN and 0.4 eV off in HSE06, and up to 1.7 and 1.1 too low."}, "notes": ["The slab was started in the crystal's magnetic order, and no other was tried at the face.", "The moments are sizes, for each element's outermost atoms, however deep those lie. Each is within a sphere whose radius is about 0.4 of its atom's shortest bond, so a change in that bond at the face changes the value by that alone.", "The cut breaks 15.6 Gd–O (2.42 Å) bonds per nm², for the two new faces together.", "The slab's atoms weren't shaken in DFT, so any distortion that orders the orbitals at the face may have been missed. In our tests with a U on six faces whose ions have a choice of orbitals, shaking lowered two surface energies, by 12 and 23%.", "The slab is bare and stoichiometric. A learned potential (PET-OMat, with Tb for Gd) chose its cut and starting positions, from which r²SCAN relaxed it, with its middle held. A reconstruction may have been missed.", "The remaining notes are on the crystal's structure and ground state.", "In a wide-gap oxide of Ti, V, Nb, Ta, Mo or W, the gap in r²SCAN is typically 0 to 15% below the measured edge of absorption, by our tests.", "r²SCAN can choose the wrong magnetic order, or give one to a crystal that really has none."], "values": {"surface_energy_J_per_m2": 0.82, "ionisation_energy_eV": 7.5, "electron_affinity_eV": 4.24, "ionisation_energy_hse06_eV": 8.23, "electron_affinity_hse06_eV": 3.77, "gap_at_face_eV": 3.26, "tensile_surface_stress_averaged_over_directions_N_per_m": 1.7, "outer_atoms_move_out_from_slab_middle_A": {"O": -0.03}, "moment_within_spheres_of_topmost_atoms_μB": {"Gd": 6.86}, "their_moment_within_spheres_in_the_crystal_μB": {"Gd": 6.89}}, "structure": {"origin_choice": 2, "cell": {"a": 5.071, "c": 11.374}, "sites": [["Gd", "4a", 0, 0.25, 0.125], ["V", "4b", 0, 0.25, 0.625], ["O", "16f", 0.1409, 0.0016, 0.2952]], "relaxed_in": "r²SCAN", "starting_structure": "a guess, made by putting other elements into another crystal's structure, and relaxing or resizing it with learned potentials", "slab": {"atoms": 36, "thickness_A": 17.1, "surface_cell": {"a": 5.07, "b": 5.07, "gamma": 90.0}}}, "ground_state": {"method": "r²SCAN", "program": "dft", "energy_above_hull_meV_per_atom": 22, "magnetic_order": "antiferromagnetic"}, "notes_on_the_results": {"notes": ["The remaining notes are on the crystal's structure and ground state.", "The crystal lies 22 meV per atom above another structure of this formula, a measured one (COD 1527824) in space group I4_1/amd."]}, "run_times": {"this_property": ["The learned potential PET-OMat, first guess at the structure, which DFT may not use (12 atoms): 8 s on 4 vCPUs (Intel Xeon).", "The learned potential PET-OMat, screening and relaxations of candidate slabs, 4 runs: from 78 s (at most 96 atoms, 1 face) to 7.9 min (at most 96 atoms, 12 faces) on 16 vCPUs (AMD EPYC), summing to 18 min.", "r²SCAN relaxation in a fixed cell, 6 runs (spin-polarised, cell with vacuum): from 15 s (24 atoms, 16 k-points, 5 steps) to 2.7 min (36 atoms, 9 k-points, 6 steps) on 16 vCPUs, summing to 7.2 min.", "r²SCAN single point, 8 runs (spin-polarised, cell with vacuum): from 9 s (36 atoms, 4 k-points) to 95 s (60 atoms, 9 k-points) on 16 vCPUs, summing to 5.1 min.", "r²SCAN single point, 4 runs (spin-polarised): from 26 s (12 atoms, 63 k-points) to 69 s (24 atoms, 9 k-points, cell with vacuum) on 4 vCPUs (Intel Xeon), summing to 2.8 min.", "r²SCAN single point with band energies, 3 runs (spin-polarised, cell with vacuum): from 48 s (36 atoms, 16 k-points, bands at 38 k-points) to 4.8 min (60 atoms, 12 k-points, bands at 29 k-points) on 16 vCPUs, summing to 8.2 min.", "r²SCAN single point with band energies, 2 runs (12 atoms, bands at 1 k-point, spin-polarised): 18 s (32 k-points) and 22 s (4×4×4 k-mesh) on 4 vCPUs (Intel Xeon).", "HSE06 single point with band energies (12 atoms, 32 k-points, bands at 1 k-point, spin-polarised): 26 s on 16 vCPUs (AMD EPYC).", "HSE06 single point, 3 runs (spin-polarised, cell with vacuum): from 99 s (24 atoms, 9 k-points) to 1.8 min (36 atoms, 6 k-points) on 16 vCPUs, summing to 5.2 min.", "Together these used 12 vCPU-hours.", "These runs were for 3 cuts of its faces together."]}}